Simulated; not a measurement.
{"formula": "CaAu4Ge2", "space_group": "C2/m", "property": "Bader charges", "method": {"name": "r²SCAN, with Bader's analysis of the density", "program": "our DFT code", "known_error": "In our tests on over 100 crystals, our DFT code's and VASP's mean charges of an element differed by 0.01 e in the median, and by about 0.3 e at most, in perchlorates, where our DFT code's match a calculation with all the electrons."}, "notes": ["A Bader charge is not an oxidation state: in a salt it's usually smaller, and in an alloy it also counts how the atoms share the space.", "Our own script averages the atoms' charges, and gives any maximum of the density on a bond between two like atoms of a non-metal or metalloid to those atoms.", "Electrons between the atoms, as in an electride, count as an atom's unless the density has a maximum there.", "The values leave out spin–orbit coupling."], "values": {"mean_charges_e": {"Ca": 1.49, "Au": -0.48, "Ge": 0.22}, "mean_basin_volumes_Å3": {"Ca": 13.8, "Au": 24.0, "Ge": 17.2}}, "structure": {"cell": {"a": 7.576, "b": 5.935, "c": 6.685, "beta": 106.25}, "sites": [["Ca", "2a", 0, 0, 0], ["Au", "8j", 0.1674, 0.2449, 0.6701], ["Ge", "4i", 0.4541, 0, 0.8009]], "relaxed_in": "r²SCAN", "starting_structure": "a calculated one from the Alexandria database"}, "ground_state": {"method": "r²SCAN", "program": "our DFT code", "energy_above_hull_meV_per_atom": 31, "magnetic_order": "none"}, "run_times": {"this_property": ["Our DFT code, r²SCAN single point with Bader charges (7 atoms, 600 k-points): 35 s on 4 vCPUs (AMD EPYC)."]}}